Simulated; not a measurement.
{"formula": "Nb3Ir", "space_group": "Pm-3n", "property": "relaxed structure and ground state", "method": {"name": "vdW-DF-cx", "program": "VASP 6.6.1", "in_general": "The crystal is relaxed with density functional theory in VASP, a plane-wave PAW code, using vdW-DF-cx, a nonlocal van der Waals functional, with spin. DFT starts from a learned potential's guess (PET-MAD or PET-OMat) where that lies near the starting structure, and from the starting structure too where the guess goes far. A few collinear magnetic orders are tried wherever a moment survives, and the relaxation keeps the starting symmetry unless such an order lowers it. All this is at 0 K, for perfectly ordered crystals, without zero-point energy, spin–orbit coupling or a Hubbard U. VASP gives the energies, forces and stresses, and our own optimiser moves the atoms and the cell, with the stress corrected for the finite cutoff."}, "values": {"volume_Å3_per_atom": 16.76, "density_g_per_cm3": 11.66, "formation_energy_eV_per_atom": -0.422, "band_gap_eV": 0.0, "magnetic_order": "none"}, "structure": {"cell": {"a": 5.119}, "sites": [["Nb", "6c", 0.25, 0, 0.5], ["Ir", "2a", 0, 0, 0]], "relaxed_in": "vdW-DF-cx", "starting_structure": "a measured one from the Crystallography Open Database", "before_relaxation": {"space_group": "Pm-3n", "cell": {"a": 5.131}, "sites": [["Nb", "6c", 0.25, 0, 0.5], ["Ir", "2a", 0, 0, 0]]}}, "measured": ["Measured at an unlisted temperature: a = 5.131 Å (Geller et al., Journal of the American Chemical Society 77, 1502, 1955; COD 4124664). The relaxed volume is 0.7% smaller."], "notes_on_the_results": {"notes": ["Relaxed Nb₃Ir: space group Pm-3n, 8 atoms in the primitive cell, 16.76 Å³ per atom, 11.66 g/cm³", "Neighbours: Nb has 10 Nb (2 at 2.56 and 8 at 3.13 Å) and 4 Ir at 2.86 Å. Ir has 12 Nb at 2.86 Å [icosahedron].", "Formation energy: −0.422 eV per atom, from bcc Nb (space group Im-3m) and fcc Ir (space group Fm-3m).", "Magnetism: no moments. No lower state came from starting with parallel or opposed spins.", "Band gap (vdW-DF-cx): none, so it is a metal. The density of states at the Fermi level, averaged over about 0.1 eV, is 0.71 per eV per atom."]}, "run_times": {"this_calculation": ["VASP, vdW-DF-cx single point, 8 runs (8 atoms): from 38 s (32 k-points, spin-polarised, light settings) to 1.7 min (256 k-points, spin-polarised, light settings) on 16 vCPUs, summing to 9.0 min.", "VASP, vdW-DF-cx single point (16 atoms, 128 k-points, spin-polarised, light settings): 4.5 min on 32 vCPUs (AMD EPYC).", "The learned potential PET-OMat, finite-difference Hessian to precondition DFT's relaxation (8 atoms): 7 s on 4 vCPUs (Intel Xeon).", "VASP, vdW-DF-cx relaxation (8 atoms, 128 k-points, 3 steps): 2.2 min on 16 vCPUs (Intel Xeon).", "VASP, vdW-DF-cx single point with band energies (8 atoms, 500 k-points, bands at 44 k-points): 72 s on 16 vCPUs (Intel Xeon).", "Together these used 5.7 vCPU-hours."]}}